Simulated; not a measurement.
{"formula": "PdAl", "space_group": "Pm-3m", "property": "relaxed structure and ground state", "method": {"name": "BEEF-vdW", "program": "VASP 6.6.1", "in_general": "The crystal is relaxed with density functional theory in VASP, a plane-wave PAW code, using BEEF-vdW, a nonlocal van der Waals functional that was trained on molecules, solids and surfaces, with spin. DFT starts from a learned potential's guess (PET-MAD or PET-OMat) where that lies near the starting structure, and from the starting structure too where the guess goes far. A few collinear magnetic orders are tried wherever a moment survives, and the relaxation keeps the starting symmetry unless such an order lowers it. All this is at 0 K, for perfectly ordered crystals, without zero-point energy, spin–orbit coupling or a Hubbard U. VASP gives the energies, forces and stresses, and our own optimiser moves the atoms and the cell, with the stress corrected for the finite cutoff."}, "values": {"volume_Å3_per_atom": 14.73, "density_g_per_cm3": 7.52, "formation_energy_eV_per_atom": -0.831, "band_gap_eV": 0.0, "magnetic_order": "none"}, "structure": {"cell": {"a": 3.088}, "sites": [["Pd", "1a", 0, 0, 0], ["Al", "1b", 0.5, 0.5, 0.5]], "relaxed_in": "BEEF-vdW", "starting_structure": "a calculated one from the Materials Project", "before_relaxation": {"space_group": "Pm-3m", "cell": {"a": 3.051}, "sites": [["Pd", "1a", 0, 0, 0], ["Al", "1b", 0.5, 0.5, 0.5]]}}, "notes_on_the_results": {"notes": ["Relaxed PdAl: space group Pm-3m, 2 atoms in the primitive cell, 14.73 Å³ per atom, 7.52 g/cm³", "Neighbours: Pd has 8 Al at 2.67 Å and 6 Pd at 3.09 Å. Al has 8 Pd at 2.67 Å and 6 Al at 3.09 Å.", "Formation energy: −0.831 eV per atom, from fcc Pd (space group Fm-3m, ferromagnetic in BEEF-vdW, unlike the real metal) and fcc Al (space group Fm-3m).", "Magnetism: no moments. No lower state came from starting with parallel spins.", "Band gap (BEEF-vdW): none, so it is a metal. The density of states at the Fermi level, averaged over about 0.1 eV, is 0.32 per eV per atom."]}, "run_times": {"this_calculation": ["VASP, BEEF-vdW single point, 3 runs (2 atoms, light settings): from 9 s (1,372 k-points) to 16 s (1,372 k-points, spin-polarised) on 16 vCPUs, summing to 39 s.", "The learned potential PET-OMat, finite-difference Hessian to precondition DFT's relaxation, 2 runs (2 atoms): 7 to 9 s each on 4 vCPUs (AMD EPYC).", "VASP, BEEF-vdW relaxation, 2 runs (2 atoms, 3 steps): 30 s (1,458 k-points) and 51 s (3,456 k-points) on 16 vCPUs.", "VASP, BEEF-vdW single point with band energies (2 atoms, 1,458 k-points, bands at 140 k-points): 1.8 min on 16 vCPUs (AMD EPYC).", "Together these used 62 vCPU-minutes."]}}